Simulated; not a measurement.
{"material": "amorphous Hf₄₈Al₄₀Zr₁₂ oxide", "nominal_atomic_percent": {"Al": 14.29, "Hf": 17.14, "O": 64.29, "Zr": 4.29}, "how_its_cells_were_made": "The learned potential PET-MAD-S 1.6 cooled 6 melts of about 98 atoms (starting temperature 3700 to 4300 K) at 81 to 95 K/ps, with its pressure corrected to DFT's, to 45% of their starting temperature, and then to 300 K in a few ps. VASP, in r²SCAN+rVV10 without spin, then relaxed each glass's atoms and volume at 0 K. Springs kept the hot anions from pairing. So fast a quench leaves more disorder than a real glass has, and the composition may really crystallise or unmix.", "cell": "Number 3 of 6. One cell's values scatter about the glass's.", "atoms_in_the_cell": {"Al": 14, "Hf": 17, "O": 65, "Zr": 5}, "structure": {"method": "A learned potential's quench, last relaxed in r²SCAN+rVV10 by our DFT code.", "cubic_cell_side_angstrom": 10.412, "positions_angstrom": {"Al": [[4.89, 8.68, 0.47], [10.33, 1.87, 5.28], [5.08, 1.17, 0.42], [7.77, 9.51, 1.33], [7.75, 0.97, 9.79], [1.16, 4.76, 1.48], [9.37, 4.5, 6.78], [2.72, 10.34, 1.89], [2.96, 2.71, 1.26], [2.1, 0.69, 9.33], [5.9, 4.05, 1.44], [7.24, 8.14, 9.2], [10.22, 6.49, 9.66], [5.16, 9.24, 4.58]], "Hf": [[1.8, 8.12, 8.84], [0.53, 8.07, 2.14], [7.29, 5.19, 9.16], [5.44, 4.0, 5.08], [7.07, 6.92, 2.88], [3.72, 5.67, 9.78], [4.72, 2.35, 8.01], [1.92, 3.71, 7.32], [3.56, 6.78, 6.38], [7.46, 1.61, 6.47], [3.77, 6.51, 2.79], [6.56, 1.56, 3.01], [3.0, 1.74, 4.76], [10.33, 1.22, 1.97], [1.64, 9.09, 4.88], [10.16, 3.19, 9.74], [8.84, 9.41, 4.23]], "O": [[9.75, 5.18, 5.22], [3.42, 1.72, 10.24], [4.91, 2.21, 4.1], [5.16, 5.64, 6.32], [1.24, 2.28, 8.71], [2.5, 8.65, 6.81], [7.78, 8.42, 7.48], [1.37, 0.24, 0.78], [1.31, 0.69, 5.31], [4.38, 10.16, 1.35], [3.69, 7.21, 8.36], [10.28, 5.0, 0.28], [8.26, 3.47, 9.21], [3.15, 9.49, 9.53], [1.73, 6.33, 2.26], [0.26, 9.91, 3.23], [1.99, 5.55, 6.46], [7.28, 2.7, 4.59], [3.61, 4.89, 4.08], [4.92, 2.55, 1.59], [7.98, 5.4, 7.25], [7.34, 3.27, 2.12], [5.66, 9.14, 9.33], [8.37, 0.82, 8.1], [0.3, 7.46, 4.07], [8.39, 6.7, 9.82], [9.23, 2.81, 6.4], [8.22, 9.52, 9.99], [10.34, 7.56, 8.17], [6.23, 3.24, 6.92], [4.01, 7.18, 0.76], [6.04, 1.69, 9.4], [5.56, 5.52, 2.33], [1.35, 3.1, 5.46], [8.91, 0.58, 5.49], [8.41, 5.64, 2.33], [5.17, 8.33, 6.16], [2.58, 1.57, 2.7], [5.64, 4.64, 10.22], [0.34, 4.51, 3.03], [0.83, 10.02, 8.58], [3.3, 0.89, 7.82], [3.64, 10.17, 4.75], [6.98, 5.34, 4.57], [6.71, 0.62, 1.02], [6.56, 10.23, 4.18], [7.67, 7.81, 4.69], [0.5, 7.88, 0.2], [1.05, 2.9, 1.07], [5.68, 0.63, 6.95], [5.14, 7.82, 3.52], [0.13, 4.51, 8.07], [3.74, 3.01, 6.22], [9.25, 1.58, 0.28], [3.58, 4.04, 8.51], [9.88, 2.29, 3.6], [6.2, 6.75, 8.49], [2.76, 7.26, 4.6], [6.49, 8.22, 1.22], [8.45, 0.36, 2.57], [10.23, 8.99, 5.83], [8.75, 8.32, 2.32], [2.99, 4.5, 1.07], [1.8, 6.1, 9.49], [2.39, 8.82, 2.69]], "Zr": [[1.19, 5.63, 4.45], [4.42, 9.57, 7.74], [6.88, 6.85, 6.36], [9.56, 9.47, 7.65], [8.71, 4.18, 3.61]]}}, "density": {"method": "The volume that VASP's r²SCAN+rVV10 gave after the learned potential's quench.", "known_error": "It was 4% from the measured density (root mean square) in 45 oxide glasses and dense films.", "g_per_cm3": 7.22}, "thermal_conductivity": {"method": "Calculated by the harmonic theory of Allen and Feldman, in r²SCAN+rVV10 without spin, by our plane-wave PAW DFT code. That relaxed the cell's atoms again at its volume, to 0.003 eV/Å, and found its force constants by perturbation theory, at 500 eV and Γ. They were interpolated to 4×4×4 wavevectors, with the long-ranged forces of the Born charges. A mode's diffusivity sums its couplings to the others by the heat flux, and we gave that sum's delta function a Gaussian's standard deviation of 1.3 meV, which is four spacings of the lower half of the modes. The modes have Bose–Einstein statistics, and the structure is frozen at every temperature. Anharmonicity, the long free paths of sound waves, any electrons' heat and a film's interfaces are left out.", "known_error": "It usually reads low, and it failed its check on films. For about 55 bulk oxide glasses at room temperature, it gave a median 0.8 of the measured value, and 0.65 to 1.1 for eight in ten. About a quarter of those were measured as diffusivities, which we multiplied by our own heat capacities. For 19 oxide and nitride films the median was 0.8 too, but that range was 0.5 to 1.6, and it predicted the changes between one laboratory's films no better than assuming none. In–Zn and In–Ga–Zn oxides read 0.45 to 0.75, and no oxide of Hf or Zr could be checked. Other temperatures are nearly unchecked, and the cold values can be much lower still, as Si₃N₄'s was at 100 K.", "at_300_k_w_per_m_k": 0.935, "along_x_y_and_z_at_300_k_w_per_m_k": [0.963, 0.975, 0.866], "by_temperature_w_per_m_k": {"100 K": 0.397, "150 K": 0.583, "200 K": 0.735, "250 K": 0.85, "300 K": 0.935, "400 K": 1.04, "500 K": 1.11, "600 K": 1.14}}, "dielectric_response": {"method": "Perturbation theory in r²SCAN+rVV10 by our DFT code, on a shifted 2×2×2 mesh, with the ions' part from the harmonic modes at Γ. One soft mode can dominate that part in a cell.", "known_error": "These weren't themselves checked against measurements. In 356 oxide cells both constants were a median 2% above those of a method in VASP, whose static constant erred by about 25% against measured oxides. That one was 1.6 to 1.8 times too high for five of nine films with much La or Zr, and only 0.4 to 0.6 of the four highest measured constants, those of Nb₂O₅, SrTa₂O₆, LaLuO₃ and a bismuth borate.", "electronic_dielectric_constant": 4.06, "static_dielectric_constant": 18.3, "mean_born_charges_e": {"Al": 3.06, "Hf": 4.86, "O": -2.31, "Zr": 4.93}}, "run_times": ["r²SCAN+rVV10 relaxation, perturbation theory with a field and Allen–Feldman sums in our DFT code (101 atoms): 578 s on 16 vCPUs (AMD EPYC)."]}